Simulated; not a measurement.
{"formula": "CoPO3F·3H2O", "space_group": "P-1", "property": "magnetic ordering temperature, exchange couplings and magnons", "method": {"name": "r²SCAN+U+rVV10 (U = 2.3 eV on Co) fit to collinear orders' energies, with a classical Monte Carlo", "program": "The DFT code and UppASD 6.0.2", "known_error": "On oxides and fluorides with a U it was mostly too low, and came within a quarter of the measured ordering temperature for 7 of 9 in our first test but only 1 of 11 in a second, where it gave 0.1 to 2 times the measured one, and it was far too high for a ferromagnetic iodide."}, "notes": ["These values belong to the calculated collinear order, which may well not be the real one, and another order would have others.", "The couplings are from the energies of collinear orders, with the relaxed crystal held. 16 runs were made, in cells of up to 60 atoms. The k-meshes have 18 to 40 points.", "The model leaves out anisotropy, which can hold a collinear order against a small gain.", "The Curie–Weiss temperature is much rougher than an ordering temperature, and can have the wrong sign where couplings compete.", "A coupling's neighbours are the number of such pairs that an atom of its first site has, on average.", "With the same couplings, quantum spins S would have mean-field and Curie–Weiss temperatures (S + 1)/S times as large as these classical ones.", "With a U the couplings and magnons may still be too strong. Classical spins order too low, which can hide that in the temperature.", "An element's sites are numbered as they come in the structure.", "The remaining notes are on the crystal's structure and ground state.", "In our tests on oxides, the gap in r²SCAN with a U missed measured ones by 0.5 eV on average, and was about as often too wide as too narrow.", "r²SCAN+U+rVV10 can choose the wrong magnetic order, or give one to a crystal that really has none."], "caution": "Some of these results are doubtful; see the notes after them.", "values": {"curie_temperature_K": null, "mean_field_temperature_K": null, "curie_weiss_temperature_K": -3.9, "model_keeps_the_order": false, "magnon_bandwidth_meV": null, "mean_spins_with_what_they_induce_μB": {"Co1": 3.0, "Co2": 3.0}, "chief_couplings": [{"pair": "Co2–Co2", "distance_Å": 4.74, "neighbours": 2, "spins": "parallel", "J_meV": -0.05}, {"pair": "Co2–Co2", "distance_Å": 5.57, "neighbours": 2, "spins": "parallel", "J_meV": -0.11}, {"pair": "Co1–Co1", "distance_Å": 5.57, "neighbours": 2, "spins": "parallel", "J_meV": -0.18}, {"pair": "Co1–Co2", "distance_Å": 5.95, "neighbours": 2, "spins": "opposed", "J_meV": -0.33}]}, "structure": {"cell": {"a": 4.742, "b": 5.565, "c": 10.159, "alpha": 96.27, "beta": 99.59, "gamma": 92.11}, "sites": [["Co", "1a", 0, 0, 0], ["Co", "1f", 0.5, 0, 0.5], ["H", "2i", 0.0082, 0.7567, 0.3978], ["H", "2i", 0.0299, 0.1952, 0.3833], ["H", "2i", 0.1425, 0.5378, 0.9018], ["H", "2i", 0.2335, 0.5535, 0.4208], ["H", "2i", 0.2548, 0.1773, 0.2864], ["H", "2i", 0.3623, 0.746, 0.8882], ["P", "2i", 0.4332, 0.173, 0.8068], ["O", "2i", 0.1606, 0.7109, 0.8909], ["O", "2i", 0.1922, 0.7195, 0.4517], ["O", "2i", 0.2212, 0.2335, 0.8992], ["O", "2i", 0.2313, 0.2292, 0.3802], ["O", "2i", 0.2959, 0.121, 0.6592], ["O", "2i", 0.3631, 0.02, 0.1511], ["F", "2i", 0.3756, 0.5859, 0.1836]], "relaxed_in": "r²SCAN+U+rVV10 (U = 2.3 eV on Co)", "starting_structure": "a calculated one from the Materials Project"}, "ground_state": {"method": "r²SCAN+U+rVV10", "program": "dft", "energy_above_hull_meV_per_atom": 3, "magnetic_order": "ferrimagnetic"}, "notes_on_the_results": {"notes": ["They are fitted to E = −Σ J e·e over pairs of unit vectors, so a positive J favours parallel spins. There are 7 couplings, out to 7.2 Å, which take in those of longer bonds. Of the couplings, 3 are too small to tell from none, and taken as none. The fit misses the energies by 0.02 meV per spin, where those energies span 1.0 meV per spin. One of the orders lies 0.33 meV per spin below the calculated order.", "All of one atom's couplings add up to: Co1 +0.30, Co2 +0.34 meV. In such a sum each counts as positive where it favours this order. In the model, parallel spins lie 0.66 meV per spin above this order, with the structure held.", "Cooled in UppASD, the model ends in another collinear order, 0.34 meV per spin below this order. That gain is 67.8% of the cooled state's energy. In that state the Co1–Co1 pairs at 5.57 Å that are parallel in this order have a mean cosine of −1.00, and the Co2–Co2 pairs at 5.57 Å that are parallel in this order have a mean cosine of −1.00.", "In a classical Monte Carlo (UppASD) the cooled state orders at 2.2 K, against 3.9 K in mean field. Since that state isn't the collinear order that was calculated, neither of its temperatures is given as a value.", "The remaining notes are on the crystal's structure and ground state.", "Its opposed Co moments are equal, as in an antiferromagnet, and it counts as ferrimagnetic only because no symmetry relates their sites."]}, "run_times": {"this_property": ["r²SCAN+U+rVV10 single point, 16 runs (spin-polarised): from 12 s (30 atoms, 40 k-points) to 33 s (60 atoms, 24 k-points) on 16 vCPUs (AMD EPYC), summing to 5.9 min.", "UppASD, classical Heisenberg Monte Carlo temperature scan with the model's ground state (2 spins and 5 couplings per cell, supercells of some thousands of spins): 35 s on 16 vCPUs (AMD EPYC).", "Together these used 1.7 vCPU-hours."]}}